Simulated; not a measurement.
{"formula": "Fe2Ga3", "space_group": "P-3m1", "property": "Bader charges", "method": {"name": "r²SCAN, with Bader's analysis of the density", "program": "our DFT code", "known_error": "In our tests on over 100 crystals, our DFT code's and VASP's mean charges of an element differed by 0.01 e in the median, and by about 0.3 e at most, in perchlorates, where our DFT code's match a calculation with all the electrons."}, "notes": ["Sites are numbered by element in the order of the structure's list, and are given only where an element's atoms differ by 0.05 e or more.", "A Bader charge is not an oxidation state: in a salt it's usually smaller, and in an alloy it also counts how the atoms share the space.", "Our own script averages the atoms' charges, and gives any maximum of the density on a bond between two like atoms of a non-metal or metalloid to those atoms.", "Electrons between the atoms, as in an electride, count as an atom's unless the density has a maximum there.", "The remaining notes are on the crystal's structure and ground state.", "r²SCAN puts the magnetic metals Cr, Fe and Co too low in energy beside many of their compounds, so one that has been made can seem unstable, most of all where that element is among its competing phases.", "r²SCAN can give a metal moments that are too large, or that the real one lacks, and can choose the wrong order."], "caution": "The crystal's structure or ground state is in some doubt; see the notes after the results.", "structure": {"cell": {"a": 4.147, "c": 4.938}, "sites": [["Fe", "2d", "1/3", "2/3", 0.1043], ["Ga", "1a", 0, 0, 0], ["Ga", "2d", "1/3", "2/3", 0.6142]], "relaxed_in": "r²SCAN", "starting_structure": "a calculated one from the Alexandria database"}, "values": {"mean_charges_e": {"Fe": -0.02, "Ga": 0.02}, "charges_of_unlike_sites_e": {"Ga1": 0.06, "Ga2": -0.01}, "mean_basin_volumes_Å3": {"Fe": 12.5, "Ga": 16.2}}, "ground_state": {"method": "r²SCAN", "program": "our DFT code", "energy_above_hull_meV_per_atom": 9, "magnetic_order": "antiferromagnetic", "kind_of_order_is_decided_in_this_method": false}, "notes_on_the_results": {"notes": ["The remaining notes are on the crystal's structure and ground state.", "The magnetic order is undecided, since the lowest states are too close to rank with confidence."]}, "run_times": {"this_property": ["Our DFT code, r²SCAN single point with Bader charges (10 atoms, 576 k-points, spin-polarised): 27 s on 16 vCPUs (AMD EPYC)."]}}